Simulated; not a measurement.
{"formula": "ScAgAl", "space_group": "P-62m", "property": "electric field gradients and quadrupole couplings", "method": {"name": "r²SCAN", "program": "dft", "known_error": "In our tests on 74 crystals, 83 quadrupole couplings of various elements lay typically 10% from the measured ones, and within 25% four times in five, though small ones can be far off."}, "notes": ["The gradients are for atoms at rest. Vzz is the tensor's principal value of largest size. A coupling is the size of eQVzz/h, for the isotope's tabulated quadrupole moment Q (Stone, IAEA, INDC(NDS)-0833, 2021). A site's number counts its element's sites in the structure's order."], "caution": "Some of these results are doubtful; see the notes after them.", "values": {"sites": {"Sc": {"Vzz_1e21_V_per_m2": 0.86, "asymmetry": 0.39, "isotope": "45Sc", "quadrupole_coupling_size_MHz": 4.57, "highest_NQR_line_MHz": 0.963}, "Ag1": {"Vzz_1e21_V_per_m2": 8.29, "asymmetry": 0.0}, "Ag2": {"Vzz_1e21_V_per_m2": 7.17, "asymmetry": 0.0}, "Al": {"Vzz_1e21_V_per_m2": 1.31, "asymmetry": 0.92, "Vzz_axis": "along c", "isotope": "27Al", "quadrupole_coupling_size_MHz": 4.64, "highest_NQR_line_MHz": 1.24}}}, "structure": {"cell": {"a": 7.454, "c": 3.484}, "sites": [["Sc", "3f", 0.3942, 0, 0], ["Ag", "1a", 0, 0, 0], ["Ag", "2d", "1/3", "2/3", 0.5], ["Al", "3g", 0.7307, 0, 0.5]], "relaxed_in": "r²SCAN", "starting_structure": "a calculated one from the Open Quantum Materials Database"}, "ground_state": {"method": "r²SCAN", "program": "dft", "energy_above_hull_meV_per_atom": 31, "magnetic_order": "none"}, "notes_on_the_results": {"notes": ["By Löwdin's projections, Al's p orbital along the axis of Vzz holds 0.83 electrons, and the two across it 0.96 each on average. These counts move charge from anions to cations, so they compare only between sites with like neighbours, and to about 0.03 electron. In our tests an imbalance of under 0.2 electron followed the gradient poorly.", "At Sc, Ag1 and Ag2, a coarser mesh of k-points may change the gradient by up to a quarter, or by 0.04 × 10²¹ V/m² where it is small.", "Where the asymmetry is near 1, Vzz's sign and axis say little.", "The remaining notes are on the crystal's structure and ground state.", "Another structure of this formula, one from Alexandria in space group P-6m2, lies 8 meV per atom below the crystal."]}, "run_times": {"this_property": ["r²SCAN single point with electric field gradients (9 atoms, 2,783 k-points): 25 s on 16 vCPUs (Intel Xeon).", "r²SCAN single point with electric field gradients (9 atoms, 1,458 k-points): 27 s on 4 vCPUs (AMD EPYC).", "r²SCAN single point (9 atoms, 686 k-points): 20 s on 4 vCPUs (AMD EPYC).", "Together these used 9.8 vCPU-minutes."]}}